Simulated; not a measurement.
{"formula": "Ni3Pd2", "space_group": "R-3m", "property": "relaxed structure and formation energy", "method": {"name": "r²SCAN", "program": "dft", "known_error": "On magnetic metals in our tests, it missed measured formation enthalpies by 0.08 eV per atom and volumes by 2% on average. Its competing phases and elements may have used any of our builds. Put on one zero, their energies agreed within 0.13 meV per atom in nine of ten, but about one magnetic run in fifty ended in another state."}, "notes": ["A learned potential took the relaxation's first steps, and DFT finished it. No distortion of lower symmetry was looked for, except any that an order of spins or orbitals brings, so the crystal may be unstable against one.", "The hull is built from a list of measured and predicted phases of these elements, in the same method. Most of those were relaxed by a learned potential and then loosely by DFT, which in a few left the potential's cell as it was.", "In our tests the cohesive energies of 22 transition metals missed by 0.4 eV per atom on average, and a compound carries its elements' errors in proportion.", "The states at the Fermi level are averaged over about 0.1 eV.", "A label such as Ni1 counts that element's sites, in the structure's order.", "The formation energy is relative to ferromagnetic fcc Ni and fcc Pd (ferromagnetic in r²SCAN, unlike the real metal; the moments lower that metal by about 10 meV per Pd atom).", "Our list of phases has no other structure of this formula, so none was compared.", "r²SCAN can give a metal moments that are too large, or that the real one lacks, and can choose the wrong order."], "caution": "Some of these results are doubtful; see the notes after them.", "values": {"formation_energy_eV_per_atom": 0.065, "energy_above_hull_meV_per_atom": 77, "cohesive_energy_eV_per_atom": 4.37, "band_gap_eV": 0.0, "states_at_fermi_level_per_eV_per_atom": 0.77, "unenhanced_sommerfeld_coefficient_mJ_per_K2_per_mol_of_atoms": 1.8, "density_g_per_cm3": 10.22, "volume_Å3_per_atom": 12.64, "magnetic_order": "antiferromagnetic", "kind_of_order_is_decided_in_this_method": false, "net_moment_μB_per_formula_unit": 0.0, "dimensions_of_bonding": 3, "is_polar": false, "nearest_neighbours_Å": {"Ni–Ni": 2.46, "Ni–Pd": 2.6}, "neighbours": {"Ni1": "12 Ni (6 at 2.46 and 6 at 2.64 Å) [cuboctahedron]", "Ni2": "9 Ni (3 at 2.46 and 6 at 2.64 Å) and 3 Pd at 2.60 Å [cuboctahedron]", "Pd": "3 Ni at 2.60 Å and 9 Pd (6 at 2.64 and 3 at 2.84 Å) [cuboctahedron]"}, "lowest_mixture_of_other_formulas": [{"formula": "NiPd3", "space_group": "P4/mmm", "share_of_atoms": 0.533, "formation_energy_eV_per_atom": -0.023, "structure_is_by_analogy": true}, {"formula": "Ni", "share_of_atoms": 0.467}], "energy_above_that_mixture_meV_per_atom": 77}, "structure": {"cell": {"a": 2.64, "c": 31.405}, "sites": [["Ni", "3a", 0, 0, 0], ["Ni", "6c", 0, 0, 0.3949], ["Pd", "6c", 0, 0, 0.2048]], "relaxed_in": "r²SCAN", "before_relaxation": {"source": "a calculated one from the Alexandria database", "space_group": "R-3m", "cell": {"a": 2.659, "c": 31.735}, "sites": [["Ni", "3a", 0, 0, 0], ["Ni", "6c", 0, 0, 0.3941], ["Pd", "6c", 0, 0, 0.2047]]}}, "notes_on_the_results": {"notes": ["The magnetic order is undecided, since the lowest states are too close to rank with confidence."]}, "run_times": {"relaxation_and_ground_state": ["The learned potential PET-OMat, first guess at the structure, which DFT may not use (5 atoms): 7 s on 4 vCPUs (Intel Xeon).", "r²SCAN single point, 12 runs: from 5 s (5 atoms, 675 k-points, light settings) to 2.9 min (10 atoms, 392 k-points, spin-polarised, light settings) on 4 vCPUs, summing to 7.0 min.", "r²SCAN single point (20 atoms, 400 k-points, spin-polarised, light settings): 4 s on one H100 GPU.", "r²SCAN relaxation, 3 runs (spin-polarised): from 14 s (5 atoms, 675 k-points, 5 steps) to 79 s (5 atoms, 1,600 k-points, 9 steps) on 4 vCPUs (Intel Xeon), summing to 2.2 min.", "r²SCAN relaxation (10 atoms, 360 k-points, spin-polarised, 5 steps): 4 s on one H100 GPU.", "r²SCAN single point, 3 runs (spin-polarised, light settings): from 44 s (5 atoms, 675 k-points) to 92 s (10 atoms, 392 k-points) on 4 vCPUs, summing to 3.4 min.", "r²SCAN single point (10 atoms, 361 k-points, spin-polarised, light settings): 38 s on one H100 GPU.", "r²SCAN single point with band energies (10 atoms, 800 k-points, bands at 204 k-points, spin-polarised): 4 s on one H100 GPU.", "Together these used 50 vCPU-minutes and 49 s of an H100."]}}